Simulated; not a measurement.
{"material": "amorphous Mg₀.₈Nb₀.₂O₁.₁₁N₀.₁₂ on monolayer MoTe₂", "family": "amorphous insulators on monolayer channels", "design": {"channel": "MoTe2", "host": "Mg", "guest": "Nb", "share": 0.2, "nitrogen": 0.1}, "what": "band alignment of amorphous Mg₀.₈Nb₀.₂O₁.₁₁N₀.₁₂ and monolayer MoTe₂, as the mean of 16 stacks", "method": "A stack is periodic, with one perfect trigonal prismatic sheet of 12 formula units between the two faces of a film of the insulator. The film was melted and quenched alone by the learned potential PET-MAD, with every mass set to 25 u, and four hydrogens on each face, which extra anions balance (two H₂O in an oxide). Restraints kept it within 21 Å, the anions apart, and each hydrogen on an anion near its face. That potential, with D3's dispersion, laid the sheet on the film and set the stack's height. Then r²SCAN+rVV10 relaxed its atoms for up to about eight steps at Γ, and r²SCAN at one other k-point lined up the sheet and the film's middle by the potentials at their atoms. The insulator's edges are medians over 6 cells of the glass alone, which PET-MAD quenched and r²SCAN relaxed. They are from PBE0 with 1/ε∞ of exact exchange, in one snapshot of PET-MAD's zero-point and 300 K vibrations. The sheet is cut from the 2H crystal, as r²SCAN+rVV10 relaxes that. Its edges are the free sheet's in HSE06, each moved as spin–orbit coupling moves r²SCAN's. The code is our DFT code, but for the crystal, the spin–orbit shifts and the glass's ε∞, which are VASP's. The optical permittivity is from r²SCAN in VASP.", "check_against_measurements": {"summary": "This method failed its check, against 20 barriers for holes by photoemission on MoS₂ and WS₂ of one or more layers. A change of insulator was 1.31 eV off (root mean square), where 0.5 was allowed and predicting no change gives 1.28. The values were 1.0 eV off, and the worst, one each of TiO₂ and ZnO, 2.5 eV. Three changes of channel on silica were 0.95 eV off, against 0.57. Six conduction edges by internal photoemission were from 0.4 eV too low to 1.4 eV too high. These figures are from before hydrogen was tethered to the anions in the melt. The channel's gap, which the barrier for electrons subtracts, is unchecked, as are the density, the permittivity and the bonds.", "properties": {}}, "caveats": ["The barriers rest on the dipoles of the film's faces, which the potential and the assumed amount of hydrogen set, and the standard errors leave that out. The potential feels no long-range field, and nothing keeps a film unpolarised. So a stack's barriers are for the film's middle, between faces whose own can differ by 2 eV. An insulator that is grown on a sheet may meet it quite differently, and its screening of the sheet's gap isn't included.", "A stack has a gap if r²SCAN gives it over 0.3 eV at its one k-point. The others are averaged in, and the mean is unsound if they are the majority.", "By our own rule, a cell is partly crystallised if its cations' strongest Bragg peak is over half a perfect crystal's. Glassy ones have 0.15 to 0.4 of it, and some lie between.", "The hybrid's gaps of these glasses can miss those of real films by about 2 eV either way. Silica's is 9.9 eV against a measured 8.9 (Afanas'ev and Stesmans, 2000).", "The quick quench leaves defects in some films, such as molecules of water, or silicon with under four anions."], "percent_of_stacks_with_a_gap": 100.0, "channel_gap_ev": 1.373, "values": {"electron_barrier_ev": 2.104, "hole_barrier_ev": 1.933, "insulator_gap_ev": 5.411, "density_g_cm3": 3.56, "optical_permittivity": 3.523}, "standard_errors_of_sampling": {"electron_barrier_ev": 0.136, "hole_barrier_ev": 0.174, "insulator_gap_ev": 0.124, "density_g_cm3": 0.022, "optical_permittivity": 0.014}, "standard_deviation_between_stacks_ev": 0.372, "with_the_glass_edges_from": {"r2scan": {"electron_barrier_ev": 1.524, "hole_barrier_ev": 0.763}, "hse06": {"electron_barrier_ev": 1.852, "hole_barrier_ev": 1.442}, "dielectric_dependent_pbe0_at_rest": {"electron_barrier_ev": 2.31, "hole_barrier_ev": 2.04}}, "partly_crystallised_but_counted_with_the_rest": {"stacks": "0 of 16", "cells_of_the_glass": "0 of 6"}, "estimate_for_four_sheets": {"how": "No such stack was calculated. Four free sheets' edges are placed by the potentials at their outermost sheet's atoms, in the monolayer's line-up. They are from a 6×6 k-mesh, which can widen the gap by about 0.1 eV.", "electron_barrier_ev": 2.124, "hole_barrier_ev": 1.926, "channel_gap_ev": 1.36}, "definitions": "The barrier for holes is the channel's valence edge less the insulator's, and that for electrons is the insulator's conduction edge less the channel's. By our own rule, the glass's valence edge passes over one filled level for every 20 anions, which in oxides usually puts it 0.2 to 0.7 eV under the highest, and with nitrogen can put it further. Its conduction edge passes over up to as many empty levels that are spread over fewer than ten atoms.", "run_times": ["r²SCAN and HSE06 on the channel in our DFT code, 2 runs (3 to 12 atoms): 17 to 235 s each on 16 vCPUs (AMD EPYC, Intel Xeon).", "melt, quench and vibrations of the glass with PET-MAD, 6 runs (123 atoms): 2,647 to 3,826 s each on 4 vCPUs (AMD EPYC).", "r²SCAN relaxation of the glass in our DFT code, 6 runs (123 atoms): 185 to 620 s each on 16 vCPUs (AMD EPYC).", "levels of the glass in our DFT code, once with HSE06 and twice with dielectric-dependent PBE0, 6 runs (123 atoms): 442 to 707 s each on 16 vCPUs (AMD EPYC, Intel Xeon).", "melt and quench of the film with PET-MAD, 16 runs (180 atoms): 2,513 to 4,135 s each on 4 vCPUs (AMD EPYC).", "relaxation of the sheet on the film with PET-MAD and D3, 16 runs (216 atoms): 531 to 1,102 s each on 4 vCPUs (AMD EPYC).", "r²SCAN+rVV10 relaxation of the stack in our DFT code, 16 runs (216 atoms): 117 to 343 s each on 16 vCPUs (AMD EPYC, Intel Xeon)."]}